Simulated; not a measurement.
{"subject": "A step of wet etching: the Ti–O bond of Ti(OH)₃–OTi(OH)₃, attacked in water by two HF, with 3 further water molecules", "context": "The cluster is a free molecule that stands for one site of TiO₂, with no lattice to hold it. A metal starts with at most four neighbours here, fewer than it has in many solids, and so may react far more easily than its film. Its levels include its uptake of water, which is taken to be fast, so they aren't like for like with a nonmetal's. It can take up only the case's own few waters, which it shares with any second metal, so it may still have too few. The etchant is met in concentrated HF. Clusters and etchants are crossed systematically, so this needn't be a workable etch, and one step's rate isn't a film's etch rate.", "cluster_smiles": "[OH][Ti]([OH])([OH])[O:2][Ti:1]([OH])([OH])[OH]", "etchant_smiles": "[FH:3].F", "numbered_atoms": "1 is the centre, 2 leaves it, and 3 or an atom like it attacks. Protons on N, O, S and halogens are free to move, so the names are of the starting forms.", "total_charge": 0, "method": {"search": "A learned potential (OrbMol-v2), with a correction for the solvent that we fitted to DFT, searched at random for the complexes, intermediates and saddles, with protons passing directly or by way of the other molecules. It kept only paths on which the named etchant breaks the named bond, though a water may bind the centre too, and which leave the cluster's other bonds whole. So an attack by another of the molecules, on another bond or on a capping group may be faster. It also left out structures with a further bridge to a metal, which can be much lower. Most of that search ran on a quicker network that we taught to copy the potential, which then refined the lowest. A second search tried more of the waters on each metal, and other ways of sharing them and their protons, at the minima and saddles of the likelier paths, and a third did so again at those that then seemed to decide the barrier. DFT converged those that seemed clearly lower, and ωB97M-V chose among them. B3LYP-D4 binds each of a metal's ligands about 10 kJ/mol more weakly than ωB97M-V. That, and its liking for H₃O⁺, were then allowed for in choosing those forms, the paths and the side wells. All structures are closed shells, so no path by way of radicals, or of the solid's own electrons and holes, was searched.", "structures_and_vibrations": "B3LYP-D4 in PySCF, in a C-PCM continuum of water with SMD's radii (but at least 2 Å for metals), then converged the lowest candidates, followed each saddle downhill to both its ends by relaxations in short steps, and gave the vibrations, by differences of its forces. Its basis is def2-SVP on H to F, and def2-TZVP on heavier atoms without the main groups' f functions, with diffuse functions on N, chalcogens and halogens. Every structure, vibration and energy here is from DFT or beyond. ", "energies": "Final energies are single points by PySCF, in the def2-TZVPD basis with density fitting, in SMD's continuum of water at 25 °C, with SMD18's radii for Br and I and at least 2 Å for each metal. Elements past Kr have def2's scalar-relativistic core potentials, and there is no other relativity, no spin–orbit coupling and no counterpoise correction. The second continuum is C-PCM, with 1.2 times the van der Waals radii (1.32 Å for H, and at least 2.4 Å for metals) and no surface tensions. The values in a vacuum are on the same structures. There most ions with two or more negative charges don't bind their last electrons, which only the basis holds in. CCSD(T) is a composite estimate of its basis limit in a vacuum, with ωB97M-V's solvation energy added: Hartree–Fock in quadruple zeta, MP2's correlation extrapolated from triple and quadruple zeta (both by PySCF), and Psi4's DLPNO-CCSD(T) less its local MP2 in triple zeta, with its normal cut-offs, but for a tight one on pairs and looser ones on triples. The bases are jun-cc-pV(n+d)Z for H, B to F and Al to Cl, cc-pwCVnZ for the d block, and aug-cc-pwCVnZ less its highest diffuse shell for the heavier p block, with core potentials from Cu on. The d block's outer cores and the heavier p block's d shells are correlated, and other cores are frozen. On 14 small reactions of ours, the local approximation was 0.014 eV (0.6% of their mean size) from canonical CCSD(T) on average, and at most 0.04 eV (3%), and bound every complex a little too weakly.", "charges_and_bond_orders": "Charges, Wiberg's bond orders (both in intrinsic atomic orbitals) and frontier levels are ωB97M-V's in SMD. Atoms are numbered by their lines in that point's own structure, and angles are in degrees.", "free_energies": "A free energy adds to each method's energy the zero-point and thermal terms of a rigid rotor and harmonic oscillator, with Grimme's free-rotor entropy for soft modes, at 1 mol/L. Each state is the lowest arrangement that was found for it, with no symmetry number or entropy of conformers, so values are for one bond. Changes of conformer and of hydrogen bonds, the moves of protons away from an intermediate's centre or within the reactants' and products' complexes, and a metal's uptake of water are all taken to be fast.", "barriers_and_rates": "The barrier is the largest rise in free energy along the path, from the separate reactants, their complex, or any intermediate that is reached before that rise's top. B3LYP-D4, with estimated thermal terms, judges which minima off the path are so reached. But where such a minimum seemed deep enough to raise the barrier, and its way in lay within about 30 kJ/mol of that top, ωB97M-V at 25 °C settles it for all methods. Every method's barrier is along the path that is lowest by ωB97M-V, which needn't be its own lowest. Rates are Eyring's, with no tunnelling or recrossing. The continuum is that of pure water at 25 °C at every temperature, which is a rough stand-in for a hot or concentrated bath, and its own entropy is counted in the energy. Bringing molecules together costs a gas's entropy here, so a barrier from the separate reactants probably grows too fast with temperature, by roughly 15 kJ/mol in 100 K, and these rates give no reliable activation energy."}, "known_errors": "These calculations missed their check against measurements, in every method. On 31 measured rates of molecules in water, ωB97M-V's barriers are 13 kJ/mol (17%) off on average, which is over a hundredfold in rate. It orders 49 of 53 clearly different pairs of molecules' rates rightly, but its differences are about as far off as the measured ones are large. Against 19 etch rates of Si, Ge and their compounds, each taken as one site's barrier, it's 27 kJ/mol (30%) off, and orders only 16 of 21 clear pairs rightly, so it doesn't predict selectivities. Its 22 activation energies are 30 kJ/mol (51%) too low on average. No molecule tested an oxidation, fluoride's attack on Si, or any bond of Si or Ge but Si–O, and nothing tested HfO₂, ZrO₂, a low-k film or any III–V compound but AlN. For metals, ωB97M-V's barriers are 15 kJ/mol (29%) too low on average for eight exchanges on dissolved Al and Ga. Against nine etch rates of metals' oxides they are 44 (54%) too low, and order only 8 of 14 clear pairs rightly. In our own tests, three new searches in place of the one, with an earlier and less thorough way of following them up, moved 102 barriers by 4 kJ/mol (6%) on average, 13 of them by over 10, and by at most 26. Converging and vibrating the structures again in a triple-zeta basis on every atom moved 21 smaller cases' barriers by 1.2 kJ/mol (1.4%) on average, and by at most 4. The forces leave out the grid's response. Adding it, on a finer grid, moved 34 structures' free energies by 0.3 kJ/mol on average (0.4% of a typical barrier), and by at most 3.", "separate_reactants": {"about": "The zero of every level is the cluster alone at 1 mol/L, and the etchant together with its waters at 1 mol/L, each in the continuum. That leaves out the coming together of HF and HF from a dilute bath, whose free energy is +4 kJ/mol by ωB97M-V at 1 mol/L, from three waters round each. Its metal has taken up no more water there, so the other levels include any that it then binds.", "cluster": {"centre": "Ti6", "centre's_charge": 1.53, "centre's_neighbours": [{"atoms": "Ti6–O5", "group": "O(Ti), which leaves", "length_ang": 1.803, "bond_order": 0.99, "charge": -0.75, "hydrogen_bonds_accepted": 0}, {"atoms": "Ti6–O7", "group": "OH", "length_ang": 1.813, "bond_order": 0.99, "charge": -0.79, "hydrogen_bonds_accepted": 0, "angle_from_the_leaving_atom": 113}, {"atoms": "Ti6–O8", "group": "OH", "length_ang": 1.843, "bond_order": 0.87, "charge": -0.8, "hydrogen_bonds_accepted": 1, "angle_from_the_leaving_atom": 102}, {"atoms": "Ti6–O9", "group": "OH", "length_ang": 1.822, "bond_order": 0.96, "charge": -0.8, "hydrogen_bonds_accepted": 0, "angle_from_the_leaving_atom": 112}], "highest_filled_eV": -11.124, "lowest_empty_eV": 0.459}, "etchant_with_its_waters": {"molecules": "2 HF + 3 H₂O", "highest_filled_eV": -11.835}}, "mechanism": "binding first: the metal takes a new group, beside its waters or in place of one, and the bond breaks afterwards", "lowest_path_found": [{"point": "the reactants' complex", "molecules": "Ti₂H₁₃O₁₀⁺ + HF₂⁻", "free_energy_at_25_C_kJ_per_mol": {"ωB97M-V": -19.3, "PBE0-D3(BJ)": -0.2, "r²SCAN-D4": -20.7, "LC-ωPBE-D3(BJ)": -8.9, "ωB97M-V in C-PCM": -22.1}, "energy_without_thermal_terms_by_ωB97M-V_kJ_per_mol": -102.5, "centre": "Ti6", "centre's_charge": 1.49, "centre's_neighbours": [{"atoms": "Ti6–O5", "group": "O(Ti), which leaves", "length_ang": 1.847, "bond_order": 0.87, "charge": -0.69, "hydrogen_bonds_accepted": 0}, {"atoms": "Ti6–O4", "group": "OH", "length_ang": 1.821, "bond_order": 1.03, "charge": -0.75, "hydrogen_bonds_accepted": 0, "angle_from_the_leaving_atom": 102}, {"atoms": "Ti6–O7", "group": "OH₂", "length_ang": 2.166, "bond_order": 0.32, "charge": -0.73, "hydrogen_bonds_accepted": 0, "angle_from_the_leaving_atom": 88}, {"atoms": "Ti6–O9", "group": "OH₂", "length_ang": 2.211, "bond_order": 0.28, "charge": -0.74, "hydrogen_bonds_accepted": 0, "angle_from_the_leaving_atom": 86}, {"atoms": "Ti6–O12", "group": "OH₂", "length_ang": 2.162, "bond_order": 0.31, "charge": -0.72, "hydrogen_bonds_accepted": 0, "angle_from_the_leaving_atom": 163}, {"atoms": "Ti6–O14", "group": "OH", "length_ang": 1.822, "bond_order": 1.02, "charge": -0.75, "hydrogen_bonds_accepted": 0, "angle_from_the_leaving_atom": 99}]}, {"point": "saddle 1", "what": "Between the two ends of its descents, Ti6–F11 forms.", "unstable_mode_per_cm": "104i", "that_mode_mostly_changes": ["Ti6–F11"], "free_energy_at_25_C_kJ_per_mol": {"ωB97M-V": -8.2, "PBE0-D3(BJ)": 9.7, "r²SCAN-D4": -9.5, "LC-ωPBE-D3(BJ)": 2.6, "ωB97M-V in C-PCM": -10.3}, "energy_without_thermal_terms_by_ωB97M-V_kJ_per_mol": -90.0, "centre": "Ti6", "centre's_charge": 1.52, "centre's_neighbours": [{"atoms": "Ti6–O5", "group": "O(Ti), which leaves", "length_ang": 1.809, "bond_order": 0.93, "charge": -0.71, "hydrogen_bonds_accepted": 0}, {"atoms": "Ti6–O7", "group": "OH", "length_ang": 1.855, "bond_order": 0.85, "charge": -0.8, "hydrogen_bonds_accepted": 1, "angle_from_the_leaving_atom": 114}, {"atoms": "Ti6–O8", "group": "OH", "length_ang": 1.827, "bond_order": 0.95, "charge": -0.8, "hydrogen_bonds_accepted": 0, "angle_from_the_leaving_atom": 110}, {"atoms": "Ti6–O9", "group": "OH", "length_ang": 1.818, "bond_order": 1.0, "charge": -0.77, "hydrogen_bonds_accepted": 0, "angle_from_the_leaving_atom": 106}, {"atoms": "Ti6–F11", "group": "F", "length_ang": 2.733, "bond_order": 0.08, "charge": -0.61, "hydrogen_bonds_accepted": 2, "angle_from_the_leaving_atom": 82}], "other_imaginary_modes_counted_as_real_per_cm": ["91i"]}, {"point": "intermediate 1", "what": "an intermediate with the bond whole, and a new group other than water on the metal", "molecules": "Ti₂H₁₂O₉F⁺ + F⁻ + H₂O", "free_energy_at_25_C_kJ_per_mol": {"ωB97M-V": -49.2, "PBE0-D3(BJ)": -27.8, "r²SCAN-D4": -45.9, "LC-ωPBE-D3(BJ)": -45.0, "ωB97M-V in C-PCM": -48.9}, "energy_without_thermal_terms_by_ωB97M-V_kJ_per_mol": -150.9, "centre": "Ti6", "centre's_charge": 1.47, "centre's_neighbours": [{"atoms": "Ti6–O5", "group": "O(Ti), which leaves", "length_ang": 1.916, "bond_order": 0.65, "charge": -0.72, "hydrogen_bonds_accepted": 0}, {"atoms": "Ti6–O8", "group": "O", "length_ang": 1.657, "bond_order": 1.79, "charge": -0.74, "hydrogen_bonds_accepted": 1, "angle_from_the_leaving_atom": 106}, {"atoms": "Ti6–O9", "group": "OH₂", "length_ang": 2.096, "bond_order": 0.36, "charge": -0.72, "hydrogen_bonds_accepted": 0, "angle_from_the_leaving_atom": 86}, {"atoms": "Ti6–F11", "group": "F", "length_ang": 1.866, "bond_order": 0.64, "charge": -0.59, "hydrogen_bonds_accepted": 0, "angle_from_the_leaving_atom": 143}, {"atoms": "Ti6–O14", "group": "OH₂", "length_ang": 2.097, "bond_order": 0.37, "charge": -0.73, "hydrogen_bonds_accepted": 0, "angle_from_the_leaving_atom": 87}]}, {"point": "saddle 2", "what": "Between the two ends of its descents, Ti6–F10 forms.", "unstable_mode_per_cm": "99i", "that_mode_mostly_changes": ["Ti6–F10"], "free_energy_at_25_C_kJ_per_mol": {"ωB97M-V": -30.0, "PBE0-D3(BJ)": -5.9, "r²SCAN-D4": -31.2, "LC-ωPBE-D3(BJ)": -20.5, "ωB97M-V in C-PCM": -36.8}, "energy_without_thermal_terms_by_ωB97M-V_kJ_per_mol": -121.7, "centre": "Ti6", "centre's_charge": 1.54, "centre's_neighbours": [{"atoms": "Ti6–O5", "group": "O(Ti), which leaves", "length_ang": 1.888, "bond_order": 0.72, "charge": -0.7, "hydrogen_bonds_accepted": 0}, {"atoms": "Ti6–O7", "group": "OH₂", "length_ang": 2.148, "bond_order": 0.32, "charge": -0.73, "hydrogen_bonds_accepted": 0, "angle_from_the_leaving_atom": 82}, {"atoms": "Ti6–O8", "group": "OH", "length_ang": 1.82, "bond_order": 1.01, "charge": -0.76, "hydrogen_bonds_accepted": 0, "angle_from_the_leaving_atom": 110}, {"atoms": "Ti6–F10", "group": "F", "length_ang": 2.779, "bond_order": 0.08, "charge": -0.69, "hydrogen_bonds_accepted": 2, "angle_from_the_leaving_atom": 77}, {"atoms": "Ti6–F11", "group": "F", "length_ang": 1.841, "bond_order": 0.72, "charge": -0.54, "hydrogen_bonds_accepted": 0, "angle_from_the_leaving_atom": 93}, {"atoms": "Ti6–O14", "group": "OH", "length_ang": 1.846, "bond_order": 0.93, "charge": -0.82, "hydrogen_bonds_accepted": 0, "angle_from_the_leaving_atom": 141}]}, {"point": "intermediate 2", "what": "an intermediate with the bond whole, and a new group other than water on the metal", "molecules": "Ti₂H₁₂O₉F₂ + H₂O", "free_energy_at_25_C_kJ_per_mol": {"ωB97M-V": -89.8, "PBE0-D3(BJ)": -59.6, "r²SCAN-D4": -86.7, "LC-ωPBE-D3(BJ)": -76.4, "ωB97M-V in C-PCM": -101.6}, "energy_without_thermal_terms_by_ωB97M-V_kJ_per_mol": -177.3, "centre": "Ti6", "centre's_charge": 1.52, "centre's_neighbours": [{"atoms": "Ti6–O5", "group": "O(Ti), which leaves", "length_ang": 1.746, "bond_order": 1.27, "charge": -0.7, "hydrogen_bonds_accepted": 0}, {"atoms": "Ti6–O7", "group": "OH", "length_ang": 1.895, "bond_order": 0.76, "charge": -0.81, "hydrogen_bonds_accepted": 1, "angle_from_the_leaving_atom": 97}, {"atoms": "Ti6–O8", "group": "OH₂", "length_ang": 2.329, "bond_order": 0.2, "charge": -0.73, "hydrogen_bonds_accepted": 0, "angle_from_the_leaving_atom": 177}, {"atoms": "Ti6–F10", "group": "F", "length_ang": 1.864, "bond_order": 0.66, "charge": -0.57, "hydrogen_bonds_accepted": 0, "angle_from_the_leaving_atom": 103}, {"atoms": "Ti6–F11", "group": "F", "length_ang": 1.884, "bond_order": 0.61, "charge": -0.56, "hydrogen_bonds_accepted": 1, "angle_from_the_leaving_atom": 95}, {"atoms": "Ti6–O12", "group": "OH₂", "length_ang": 2.159, "bond_order": 0.32, "charge": -0.73, "hydrogen_bonds_accepted": 0, "angle_from_the_leaving_atom": 94}]}, {"point": "saddle 3", "what": "Between the two ends of its descents, Ti6–O5 breaks.", "unstable_mode_per_cm": "63i", "that_mode_mostly_changes": ["O5–Ti6"], "free_energy_at_25_C_kJ_per_mol": {"ωB97M-V": -43.4, "PBE0-D3(BJ)": -12.9, "r²SCAN-D4": -32.6, "LC-ωPBE-D3(BJ)": -38.8, "ωB97M-V in C-PCM": -42.5}, "energy_without_thermal_terms_by_ωB97M-V_kJ_per_mol": -143.0, "centre": "Ti6", "centre's_charge": 1.46, "centre's_neighbours": [{"atoms": "Ti6–O5", "group": "O(Ti), which leaves", "length_ang": 2.864, "bond_order": 0.06, "charge": -0.7, "hydrogen_bonds_accepted": 1}, {"atoms": "Ti6–O7", "group": "O", "length_ang": 1.638, "bond_order": 1.95, "charge": -0.67, "hydrogen_bonds_accepted": 0, "angle_from_the_leaving_atom": 160}, {"atoms": "Ti6–O8", "group": "OH₂", "length_ang": 2.084, "bond_order": 0.38, "charge": -0.73, "hydrogen_bonds_accepted": 0, "angle_from_the_leaving_atom": 76}, {"atoms": "Ti6–O9", "group": "OH₂", "length_ang": 2.124, "bond_order": 0.33, "charge": -0.73, "hydrogen_bonds_accepted": 0, "angle_from_the_leaving_atom": 59}, {"atoms": "Ti6–F10", "group": "F", "length_ang": 1.883, "bond_order": 0.59, "charge": -0.57, "hydrogen_bonds_accepted": 1, "angle_from_the_leaving_atom": 77}, {"atoms": "Ti6–F11", "group": "F", "length_ang": 1.892, "bond_order": 0.57, "charge": -0.57, "hydrogen_bonds_accepted": 1, "angle_from_the_leaving_atom": 94}]}, {"point": "the products' complex", "molecules": "TiH₈O₆ + TiH₆O₄F₂", "free_energy_at_25_C_kJ_per_mol": {"ωB97M-V": -49.4, "PBE0-D3(BJ)": -18.6, "r²SCAN-D4": -43.2, "LC-ωPBE-D3(BJ)": -40.6, "ωB97M-V in C-PCM": -50.3}, "energy_without_thermal_terms_by_ωB97M-V_kJ_per_mol": -140.8, "centre": "Ti6", "centre's_charge": 1.47, "centre's_neighbours": [{"atoms": "Ti6–O5", "group": "OH(Ti), which leaves", "length_ang": 6.039, "bond_order": 0, "charge": -0.8, "hydrogen_bonds_accepted": 0}, {"atoms": "Ti6–O7", "group": "OH₂", "length_ang": 2.454, "bond_order": 0.14, "charge": -0.76, "hydrogen_bonds_accepted": 0}, {"atoms": "Ti6–O8", "group": "OH₂", "length_ang": 2.134, "bond_order": 0.33, "charge": -0.73, "hydrogen_bonds_accepted": 0}, {"atoms": "Ti6–O9", "group": "O", "length_ang": 1.666, "bond_order": 1.76, "charge": -0.71, "hydrogen_bonds_accepted": 1}, {"atoms": "Ti6–F10", "group": "F", "length_ang": 1.861, "bond_order": 0.66, "charge": -0.58, "hydrogen_bonds_accepted": 0}, {"atoms": "Ti6–F11", "group": "F", "length_ang": 1.863, "bond_order": 0.66, "charge": -0.59, "hydrogen_bonds_accepted": 0}, {"atoms": "Ti6–O12", "group": "OH₂", "length_ang": 2.12, "bond_order": 0.34, "charge": -0.72, "hydrogen_bonds_accepted": 0}]}], "barrier": {"at_25_C_kJ_per_mol": {"ωB97M-V": 46.4, "PBE0-D3(BJ)": 46.7, "r²SCAN-D4": 54.1, "LC-ωPBE-D3(BJ)": 37.5, "ωB97M-V in C-PCM": 59.1}, "range_over_the_methods_kJ_per_mol": 21.6, "that_range_as_percent_of_ωB97M-V's_barrier": 47, "by_ωB97M-V_it_runs": "from intermediate 2 to saddle 3", "its_parts_by_ωB97M-V_kJ_per_mol": {"energy_in_a_vacuum": 50.9, "the_continuum": -16.6, "zero_point_energy": 7.7, "thermal_enthalpy": -4.8, "minus_T_times_entropy": 9.2}, "the_same_rise_by_the_structures'_B3LYP-D4_kJ_per_mol": 34.2}, "rates": [{"celsius": 25, "barrier_by_ωB97M-V_kJ_per_mol": 46.4, "log10_of_the_rate_per_second_with_1_mol_per_L_of_etchant_with_its_parts_together": {"ωB97M-V": 4.7, "PBE0-D3(BJ)": 4.6, "r²SCAN-D4": 3.3, "LC-ωPBE-D3(BJ)": 6.2, "ωB97M-V in C-PCM": 2.4}}, {"celsius": 80, "barrier_by_ωB97M-V_kJ_per_mol": 47.9, "log10_of_the_rate_per_second_with_1_mol_per_L_of_etchant_with_its_parts_together": {"ωB97M-V": 5.8, "PBE0-D3(BJ)": 5.7, "r²SCAN-D4": 4.6, "LC-ωPBE-D3(BJ)": 7.1, "ωB97M-V in C-PCM": 3.9}}], "another_path": {"mechanism": "binding first: the metal takes a new group, beside its waters or in place of one, and the bond breaks afterwards", "points": ["the reactants' complex", "saddle 1", "intermediate 1", "saddle 2", "intermediate 2", {"point": "saddle 4", "what": "Between the two ends of its descents, H18 moves from O13 to O5.", "unstable_mode_per_cm": "719i", "that_mode_mostly_changes": ["O13–H18", "O5–H18"], "free_energy_at_25_C_kJ_per_mol": {"ωB97M-V": -35.4, "PBE0-D3(BJ)": -25.5, "r²SCAN-D4": -40.6, "LC-ωPBE-D3(BJ)": -34.9, "ωB97M-V in C-PCM": -30.3}, "energy_without_thermal_terms_by_ωB97M-V_kJ_per_mol": -120.9, "centre": "Ti6", "centre's_charge": 1.49, "centre's_neighbours": [{"atoms": "Ti6–O5", "group": "OH(Ti), which leaves", "length_ang": 1.998, "bond_order": 0.5, "charge": -0.79, "hydrogen_bonds_accepted": 0}, {"atoms": "Ti6–O7", "group": "O", "length_ang": 1.658, "bond_order": 1.78, "charge": -0.71, "hydrogen_bonds_accepted": 1, "angle_from_the_leaving_atom": 106}, {"atoms": "Ti6–O8", "group": "OH₂", "length_ang": 2.158, "bond_order": 0.31, "charge": -0.72, "hydrogen_bonds_accepted": 0, "angle_from_the_leaving_atom": 78}, {"atoms": "Ti6–F10", "group": "F", "length_ang": 1.863, "bond_order": 0.65, "charge": -0.59, "hydrogen_bonds_accepted": 0, "angle_from_the_leaving_atom": 145}, {"atoms": "Ti6–F11", "group": "F", "length_ang": 1.891, "bond_order": 0.59, "charge": -0.58, "hydrogen_bonds_accepted": 1, "angle_from_the_leaving_atom": 88}], "other_changing_bonds": [{"atoms": "O5–H18", "length_ang": 1.18, "bond_order": 0.44}, {"atoms": "O13–H18", "length_ang": 1.244, "bond_order": 0.38}]}, {"point": "intermediate 3", "what": "an intermediate with the bond whole, and a new group other than water on the metal", "molecules": "Ti₂H₁₂O₉F₂ + H₂O", "free_energy_at_25_C_kJ_per_mol": {"ωB97M-V": -80.2, "PBE0-D3(BJ)": -48.0, "r²SCAN-D4": -70.7, "LC-ωPBE-D3(BJ)": -71.5, "ωB97M-V in C-PCM": -88.0}, "energy_without_thermal_terms_by_ωB97M-V_kJ_per_mol": -172.1, "centre": "Ti6", "centre's_charge": 1.47, "centre's_neighbours": [{"atoms": "Ti6–O5", "group": "OH(Ti), which leaves", "length_ang": 2.018, "bond_order": 0.47, "charge": -0.81, "hydrogen_bonds_accepted": 0}, {"atoms": "Ti6–O7", "group": "OH₂", "length_ang": 2.522, "bond_order": 0.12, "charge": -0.76, "hydrogen_bonds_accepted": 0, "angle_from_the_leaving_atom": 75}, {"atoms": "Ti6–O8", "group": "OH₂", "length_ang": 2.165, "bond_order": 0.3, "charge": -0.73, "hydrogen_bonds_accepted": 0, "angle_from_the_leaving_atom": 80}, {"atoms": "Ti6–O9", "group": "O", "length_ang": 1.67, "bond_order": 1.74, "charge": -0.72, "hydrogen_bonds_accepted": 1, "angle_from_the_leaving_atom": 98}, {"atoms": "Ti6–F10", "group": "F", "length_ang": 1.866, "bond_order": 0.65, "charge": -0.59, "hydrogen_bonds_accepted": 0, "angle_from_the_leaving_atom": 155}, {"atoms": "Ti6–F11", "group": "F", "length_ang": 1.893, "bond_order": 0.58, "charge": -0.58, "hydrogen_bonds_accepted": 1, "angle_from_the_leaving_atom": 91}]}, {"point": "saddle 5", "what": "Between the two ends of its descents, Ti6–O5 breaks.", "unstable_mode_per_cm": "80i", "that_mode_mostly_changes": ["O5–Ti6"], "free_energy_at_25_C_kJ_per_mol": {"ωB97M-V": -45.1, "PBE0-D3(BJ)": -21.9, "r²SCAN-D4": -37.2, "LC-ωPBE-D3(BJ)": -40.4, "ωB97M-V in C-PCM": -35.2}, "energy_without_thermal_terms_by_ωB97M-V_kJ_per_mol": -134.6, "centre": "Ti6", "centre's_charge": 1.46, "centre's_neighbours": [{"atoms": "Ti6–O5", "group": "OH(Ti), which leaves", "length_ang": 2.906, "bond_order": 0.05, "charge": -0.81, "hydrogen_bonds_accepted": 0}, {"atoms": "Ti6–O7", "group": "O", "length_ang": 1.643, "bond_order": 1.92, "charge": -0.69, "hydrogen_bonds_accepted": 0, "angle_from_the_leaving_atom": 174}, {"atoms": "Ti6–O8", "group": "OH₂", "length_ang": 2.085, "bond_order": 0.38, "charge": -0.73, "hydrogen_bonds_accepted": 0, "angle_from_the_leaving_atom": 81}, {"atoms": "Ti6–O9", "group": "OH₂", "length_ang": 2.134, "bond_order": 0.32, "charge": -0.72, "hydrogen_bonds_accepted": 0, "angle_from_the_leaving_atom": 85}, {"atoms": "Ti6–F10", "group": "F", "length_ang": 1.891, "bond_order": 0.58, "charge": -0.58, "hydrogen_bonds_accepted": 1, "angle_from_the_leaving_atom": 76}, {"atoms": "Ti6–F11", "group": "F", "length_ang": 1.865, "bond_order": 0.64, "charge": -0.58, "hydrogen_bonds_accepted": 0, "angle_from_the_leaving_atom": 68}], "other_imaginary_modes_counted_as_real_per_cm": ["38i"]}, "the products' complex"], "barrier_at_25_C_kJ_per_mol": {"ωB97M-V": 54.4, "PBE0-D3(BJ)": 41.0, "r²SCAN-D4": 49.5, "LC-ωPBE-D3(BJ)": 41.5, "ωB97M-V in C-PCM": 71.2}}, "net_reaction": {"about": "That bond's reaction with the neutral reagent, between separate molecules in the continuum with no explicit water, each at 1 mol/L but for water, which is pure. Against eight measured equilibria, ωB97M-V's net reactions are 28 kJ/mol (109%) too favourable for the four in which HF replaces a borate's OH, and 6 (47%) off on average for the rest. Against the NBS tables (Wagman et al., J. Phys. Chem. Ref. Data 11, Suppl. 2, 1982), ωB97M-V in SMD hydrates a lone HF 14 kJ/mol (43%) too weakly, and a water 4 kJ/mol (16%) too strongly, which by itself makes the side with HF too high.", "smiles": "F + [OH][Ti]([OH])([OH])[O][Ti]([OH])([OH])[OH] >> [OH][Ti]([OH])([OH])[F] + [OH][Ti]([OH])([OH])[OH]", "free_energy_at_25_C_kJ_per_mol": {"ωB97M-V": -37.7, "PBE0-D3(BJ)": -33.2, "r²SCAN-D4": -36.6, "LC-ωPBE-D3(BJ)": -39.4, "CCSD(T)": -19.1, "ωB97M-V in C-PCM": -35.1}, "energy_without_thermal_terms_by_ωB97M-V_kJ_per_mol": -18.0}, "other_saddles_or_held_points": {"about": "These are the structures' own B3LYP-D4 energies, with no thermal terms, above the reactants' complex. None is on the paths above.", "list": [{"between": ["intermediate 1", "an intermediate with the bond whole, and a new group other than water on the metal"], "is_a_saddle": true, "energy_kJ_per_mol": 18.2, "changing_bonds_ang": ["Ti–F 2.23", "F–H 1.11", "O–H 1.59", "O–H 1.25"]}, {"between": ["the reactants' complex", "an intermediate with the bond whole, and a new group other than water on the metal"], "is_a_saddle": true, "energy_kJ_per_mol": 19.9, "changing_bonds_ang": ["Ti–F 2.83"]}]}, "starts_in_the_search": 9138, "series": ["M(OH)₃–OM(OH)₃, in which what changes is the element M", "Ti(OH)₃–OTi(OH)₃ with each etchant"], "structures_ang": {"the separate cluster": ["O -1.790 0.089 1.139", "Ti -1.067 1.429 0.166", "O -0.587 2.858 1.194", "O -2.197 2.038 -1.131", "O 0.405 0.627 -0.563", "Ti 1.207 -0.985 -0.468", "O 2.856 -0.917 0.282", "O 0.030 -1.947 0.574", "O 1.415 -1.752 -2.107", "H -1.312 -0.775 1.121", "H -0.229 2.789 2.094", "H -2.827 1.477 -1.610", "H 3.134 -0.312 0.989", "H 0.258 -2.747 1.076", "H 0.703 -1.872 -2.757"], "the reactants' complex": ["O 1.730 -0.251 1.666", "Ti 1.481 1.399 0.807", "O 3.760 1.312 0.657", "O -2.831 1.410 -0.520", "O -0.309 1.287 0.818", "Ti -1.709 0.213 0.270", "O -0.466 -1.503 0.724", "O 1.612 1.497 -1.058", "O -0.615 0.049 -1.645", "F 0.190 -2.526 -1.649", "F -1.869 -3.516 -1.806", "O -2.879 -1.352 -0.657", "O 1.785 2.938 1.775", "O -2.566 0.013 1.864", "H 2.595 -0.688 1.705", "H 4.162 2.063 0.190", "H -0.159 -1.997 -0.075", "H 4.223 1.265 1.510", "H -0.872 -3.101 -1.772", "H -0.302 -0.868 -1.828", "H 0.371 -1.181 1.159", "H -2.516 -2.185 -1.053", "H 2.454 1.398 -1.530", "H -3.527 -1.013 -1.295", "H 0.213 0.593 -1.599", "H 1.041 3.448 2.133", "H -2.174 -0.365 2.667", "H -2.823 1.661 -1.457"], "saddle 1": ["O 1.399 -1.833 -0.766", "Ti -0.597 -1.411 0.112", "O -2.359 -1.039 0.348", "O -0.356 -2.941 1.094", "O 0.156 -0.154 1.175", "Ti 0.702 1.526 1.565", "O 1.485 2.418 0.139", "O -0.570 2.392 2.550", "O 2.124 1.341 2.683", "F -3.017 1.558 0.981", "F -1.206 2.179 -0.280", "O -0.588 -0.003 -1.550", "O -1.188 -2.737 -1.550", "O 2.123 0.528 -1.770", "H 1.866 -1.031 -1.118", "H -0.836 -3.767 0.931", "H -2.197 1.882 0.367", "H 0.863 2.928 -0.408", "H -1.517 2.290 2.347", "H 1.999 -2.247 -0.127", "H -2.684 -0.146 0.601", "H -1.500 -2.273 -2.344", "H 0.308 0.191 -1.904", "H 2.790 0.790 -2.422", "H 2.123 0.782 3.477", "H -0.498 -3.348 -1.858", "H -0.884 0.867 -1.164", "H 2.058 1.259 -1.109"], "intermediate 1": ["O -0.183 -0.434 -2.063", "Ti 0.674 0.662 -0.803", "O 0.651 2.288 -1.666", "O 2.590 0.242 -1.900", "O -0.615 0.793 0.388", "Ti -1.563 -0.302 1.642", "O -2.854 -0.488 -2.069", "O -1.140 -1.866 1.294", "O -3.250 0.030 0.444", "F 2.247 -0.258 2.406", "F -2.764 -0.229 3.069", "O 1.371 -1.206 0.145", "O 2.114 1.472 0.581", "O -0.115 0.235 3.060", "H 0.255 -0.633 -2.905", "H 1.142 2.465 -2.483", "H 2.617 0.518 -2.831", "H -0.280 -0.048 3.974", "H 0.555 -1.694 0.396", "H 0.861 0.022 2.846", "H -3.146 -0.187 -0.543", "H -4.088 -0.361 0.738", "H -3.144 -1.384 -2.300", "H 1.796 -1.000 1.023", "H 2.979 1.685 0.197", "H 2.283 0.876 1.377", "H 2.870 -0.687 -1.891", "H -1.859 -0.509 -2.124"], "saddle 2": ["O 0.855 -1.381 -1.835", "Ti 0.207 0.318 -1.436", "O -0.800 0.675 -2.938", "O 1.943 1.135 -2.551", "O -0.970 -0.068 -0.176", "Ti -1.724 0.057 1.551", "O -0.192 -1.385 1.982", "O -3.018 -1.206 1.756", "O 0.475 -3.163 0.160", "F 0.321 1.937 1.619", "F -2.863 1.412 1.045", "O 1.766 0.479 0.126", "O 0.010 2.380 -0.824", "O -1.347 0.719 3.232", "H 1.589 -1.517 -2.454", "H -1.544 1.297 -2.898", "H 2.680 1.464 -2.011", "H -0.604 1.353 3.145", "H 1.979 -0.392 0.496", "H -0.188 -1.789 2.863", "H -0.259 -3.746 -0.087", "H 0.624 -2.580 -0.630", "H -2.795 -2.144 1.872", "H 1.335 1.003 0.869", "H 0.653 3.016 -1.174", "H 0.089 2.395 0.186", "H 1.749 1.832 -3.199", "H 0.031 -2.101 1.312"], "intermediate 2": ["O 2.402 -0.102 1.276", "Ti 1.074 -1.399 1.039", "O 2.112 -2.884 0.604", "O 0.781 -1.878 2.796", "O -0.299 -0.036 0.912", "Ti -1.554 0.756 -0.008", "O -0.710 0.628 -1.699", "O -3.146 1.862 -1.298", "O 2.019 2.300 0.049", "F -2.637 1.517 1.305", "F -2.613 -0.789 -0.208", "O -0.593 2.688 0.084", "O 1.172 -1.111 -1.178", "O -0.675 -2.651 0.416", "H 3.331 -0.384 1.282", "H 2.263 -3.158 -0.313", "H 0.470 -2.767 3.027", "H -0.814 1.251 -2.432", "H -4.017 1.947 -0.879", "H 2.323 2.193 -0.865", "H 2.184 1.420 0.479", "H 0.409 2.589 0.059", "H -3.316 1.495 -2.180", "H -0.801 3.193 0.886", "H 0.544 -0.404 -1.507", "H 2.055 -0.863 -1.489", "H -1.454 -2.121 0.136", "H -0.509 -3.291 -0.293"], "saddle 3": ["O 2.127 -0.027 -0.730", "Ti 0.395 0.775 -1.022", "O 0.374 1.149 -2.860", "O -1.304 2.115 -0.719", "O -0.492 -0.634 -0.863", "Ti -0.102 -2.239 1.478", "O 0.000 -3.570 2.426", "O 1.775 -2.178 0.575", "O -0.657 -3.125 -0.370", "F -1.876 -1.631 1.652", "F 0.547 -0.790 2.508", "O 0.560 1.417 1.087", "O 1.599 2.948 -1.072", "O -2.924 0.804 0.936", "H -1.780 2.323 -1.539", "H -0.136 0.572 -3.447", "H -1.966 1.673 -0.109", "H 2.896 0.539 -0.566", "H 1.997 -1.319 0.045", "H -0.744 -2.270 -0.885", "H -1.514 -3.580 -0.402", "H -0.129 2.015 1.415", "H 2.038 -2.934 0.026", "H 0.572 0.644 1.705", "H 2.238 3.053 -0.350", "H 2.117 3.057 -1.884", "H -2.523 -0.055 1.194", "H -3.089 1.269 1.770"], "the products' complex": ["O -1.064 -0.200 1.496", "Ti -1.127 1.567 0.812", "O -1.003 1.094 -0.999", "O -2.949 1.816 0.946", "O -0.656 3.360 0.760", "Ti 1.599 -2.011 -0.835", "O 0.398 -3.191 -2.620", "O 0.897 -0.374 -2.011", "O 2.097 -1.063 0.442", "F 1.841 -3.752 -0.226", "F 3.052 -2.044 -1.999", "O -0.409 -2.100 -0.159", "O 1.119 1.329 1.070", "O -0.963 2.009 3.222", "H -1.398 1.672 -1.670", "H 0.664 -4.123 -2.668", "H -3.342 2.700 0.878", "H 0.072 3.770 1.249", "H 0.153 0.193 -1.631", "H -0.554 -0.443 2.284", "H 0.537 -2.847 -3.516", "H -0.712 -1.353 0.451", "H 0.673 -0.545 -2.939", "H -1.095 -2.235 -0.830", "H 1.498 0.434 0.837", "H 1.650 1.983 0.591", "H -0.323 1.440 3.677", "H -0.654 2.914 3.389"], "saddle 4": ["O 1.213 0.074 1.708", "Ti 0.419 -1.505 1.007", "O 1.833 -2.491 0.451", "O -0.368 -1.986 2.594", "O -0.405 -0.484 -0.321", "Ti -2.127 0.521 -0.189", "O -2.296 1.331 -1.626", "O -0.789 1.777 0.947", "O 2.933 1.137 -0.149", "F -3.403 1.196 0.988", "F -3.016 -1.139 -0.361", "O -0.225 2.389 -3.014", "O 1.153 0.356 -1.976", "O -1.064 -2.988 0.201", "H 1.599 0.066 2.599", "H 2.221 -3.244 0.926", "H -0.121 -1.531 3.416", "H 0.331 -0.083 -1.151", "H -0.012 1.290 1.331", "H 2.365 0.813 0.594", "H 2.992 2.097 -0.027", "H -0.391 2.329 -3.967", "H -1.165 2.326 1.653", "H -1.058 2.073 -2.580", "H 0.721 1.138 -2.428", "H 1.881 0.722 -1.398", "H -1.343 -3.688 0.813", "H -1.880 -2.494 -0.042"], "intermediate 3": ["O 1.455 -1.024 2.312", "Ti -0.223 -0.729 1.655", "O -1.187 -1.708 2.860", "O -0.489 1.031 2.279", "O 0.538 0.012 -0.090", "Ti 0.051 1.472 -1.395", "O 2.570 1.485 -1.286", "O 0.366 2.665 0.384", "O -1.611 1.353 -1.274", "F 0.334 3.063 -2.328", "F 0.434 0.328 -2.854", "O -0.395 -2.199 -2.217", "O -2.140 -0.414 0.601", "O -0.219 -2.521 0.426", "H 2.250 -0.529 2.060", "H -2.053 -2.133 2.765", "H -1.358 1.263 2.643", "H -0.079 3.526 0.398", "H -2.049 0.250 -0.144", "H -2.508 -1.217 0.201", "H 2.981 1.661 -2.147", "H -0.062 -1.316 -2.494", "H 0.029 2.151 1.179", "H 0.119 -2.840 -2.730", "H 1.479 -0.205 -0.190", "H 2.900 2.187 -0.705", "H -0.861 -3.208 0.662", "H -0.271 -2.403 -0.568"], "saddle 5": ["O 0.747 2.502 0.206", "Ti -0.765 1.679 -0.513", "O 0.203 0.605 -1.693", "O -1.645 3.180 -1.083", "O -1.273 0.816 1.035", "Ti 0.690 -1.196 1.774", "O 1.769 -2.288 2.356", "O 1.986 0.357 1.269", "O 0.863 -1.553 -0.322", "F -0.926 -2.170 1.648", "F 0.157 -0.164 3.234", "O -2.471 -1.951 -0.567", "O 3.736 -0.461 -0.562", "O -2.559 0.620 -1.255", "H 0.678 3.236 0.838", "H -0.115 0.424 -2.591", "H -2.606 3.203 -1.218", "H -0.948 1.099 1.906", "H 2.706 0.103 0.625", "H 0.623 -0.778 -0.913", "H 0.375 -2.320 -0.661", "H -1.954 -2.043 0.265", "H 1.583 1.201 0.925", "H -3.338 -2.340 -0.374", "H 4.545 -0.868 -0.214", "H 3.201 -1.205 -0.885", "H -2.701 0.666 -2.213", "H -2.558 -0.354 -1.018"]}, "run_times": ["search by a learned potential (OrbMol-v2) plus a model of solvation (28 atoms): 870 s on 32 vCPUs (AMD EPYC).", "convergence of saddles, with the descents to their ends, by B3LYP-D4 in C-PCM water, in PySCF, 17 runs (28 atoms): 601 to 3,056 s each on 16 vCPUs (AMD EPYC, Intel Xeon).", "relaxation of the lowest candidates by B3LYP-D4 in C-PCM water, in PySCF, 14 runs (28 atoms): 365 to 1,021 s each on 16 vCPUs (AMD EPYC, Intel Xeon).", "search by a learned potential (OrbMol-v2) plus a model of solvation, 5 runs (13 to 28 atoms): 144 to 3,767 s each on 16 vCPUs (AMD EPYC, Intel Xeon).", "vibrations by B3LYP-D4 in C-PCM water, in PySCF, 14 runs (28 atoms): 787 to 1,912 s each on 32 vCPUs (AMD EPYC, Intel Xeon).", "def2-TZVPD single points in PySCF, in four functionals in SMD water, and in ωB97M-V also in C-PCM and a vacuum, 29 runs (28 atoms): 917 to 1,712 s each on 8 vCPUs (AMD EPYC, Intel Xeon).", "relaxation of the lowest candidates by B3LYP-D4 in C-PCM water, in PySCF (15 atoms): 377 s on 8 vCPUs (Intel Xeon).", "vibrations by B3LYP-D4 in C-PCM water, in PySCF (15 atoms): 313 s on 16 vCPUs (AMD EPYC).", "relaxation of the lowest candidates by B3LYP-D4 in C-PCM water, in PySCF, 5 runs (2 to 13 atoms): 12 to 163 s each on 4 vCPUs (AMD EPYC).", "vibrations by B3LYP-D4 in C-PCM water, in PySCF, 5 runs (2 to 13 atoms): 7 to 180 s each on 4 vCPUs (AMD EPYC).", "def2-TZVPD single points in PySCF, in four functionals in SMD water, and in ωB97M-V also in C-PCM and a vacuum, 6 runs (2 to 15 atoms): 11 to 500 s each on 4 vCPUs (AMD EPYC).", "search by a learned potential (OrbMol-v2) plus a model of solvation, 3 runs (2 to 9 atoms): 11 to 205 s each on 4 vCPUs (AMD EPYC, Intel Xeon)."]}